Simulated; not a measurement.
{"formula": "La2HfIr4Ge3", "space_group": "P-4m2", "property": "optical response and colour of a metal", "method": {"name": "r²SCAN", "program": "dft", "known_error": "In our tests on 21 metals, its reflectance near 633 nm missed the measured one by 4 percentage points in the median, but by 19 to 28 in copper, TiN and AuAl₂, and in an earlier test by 38 in VN."}, "notes": ["The spectrum is that of independent particles, without local fields or spin–orbit coupling. The free electrons' damping isn't calculated, but taken as 0.1 eV. The transitions between bands are smeared by 0.1 eV, and their lifetimes, which would smooth peaks and dips, are left out.", "A reflectance is a flat surface's at normal incidence, and the colour is that of its mirror reflection in daylight. They and ε are means over polarisations. The film is free-standing and has that mean ε, and the sunlight is AM1.5G. The sphere is far smaller than the wavelength, and a value for a range is a mean over photon energy. The dip is the lowest clear local minimum from 390 to 750 nm, and its place is only rough.", "r²SCAN misplaces the f levels of La, so the transitions from or to them are unreliable.", "The lowest plasmon is taken as the first energy at which ε₁ rises through zero with an ε₂ under 2, or under 5 if that zero is sharp. The strongest peak of energy loss can lie far higher. Over 8 eV ε₁ often grazes zero, so the plasmon can be many eV wide, and another zero could have counted. Its energy hasn't been tested against measurement."], "structure": {"cell": {"a": 4.214, "c": 10.902}, "sites": [["La", "2g", 0, 0.5, 0.2619], ["Hf", "1a", 0, 0, 0], ["Ir", "1c", 0.5, 0.5, 0.5], ["Ir", "1d", 0, 0, 0.5], ["Ir", "2g", 0, 0.5, 0.8539], ["Ge", "1b", 0.5, 0.5, 0], ["Ge", "2g", 0, 0.5, 0.6233]], "relaxed_in": "r²SCAN", "starting_structure": "a calculated one from the Alexandria database"}, "values": {"unscreened_plasma_energy_of_free_electrons_eV": 3.07, "least_unscreened_plasma_energy_over_polarisations_eV": 2.38, "polarisation_of_plasmon_and_onset": "across c", "lowest_plasmon_eV": 15.34, "interband_onset_eV": null, "reflectance_percent": {"450 nm": 46, "550 nm": 40, "633 nm": 42, "650 nm": 42}, "permittivity_at_633_nm": {"ε1": 8.4, "ε2": 14}, "dip_in_reflectance": {"wavelength_nm": 550, "reflectance_percent": 40}, "interband_ε2": {"0.5 eV": 39, "0.75 eV": 32, "1 eV": 27, "1.25 eV": 18, "1.5 eV": 17, "2 eV": 14, "3 eV": 15, "5 eV": 11}, "colour_CIELAB": {"L*": 71, "a*": 2, "b*": -3, "C*": 4}, "sunlight_absorbed_by_an_opaque_piece_percent": 52, "daylight_through_a_10_nm_film_percent": 31, "width_of_hyperbolic_range_eV": 0.0, "absorption_of_a_small_sphere_in_water_um2_per_um3": {"400 to 700 nm": 11, "700 to 1350 nm": 6.1}, "mean_interband_ε2_from_800_to_2500_nm": 26}, "ground_state": {"method": "r²SCAN", "program": "dft", "energy_above_hull_meV_per_atom": 15, "magnetic_order": "none"}, "notes_on_the_results": {"notes": ["The free electrons' plasma energy is 3.07 eV (3.4 across c and 2.4 along c). The plasmon is given for light polarised across c, where the crystal conducts best. That polarisation's ε₁ first rises through zero at 0.91 eV, but with an ε₂ of 18 that is too damped to count as a plasmon. The lowest zero that is sharp, or has little loss, is the plasmon at 15.34 eV.", "Up to 8 eV, the mean ε₂ of the transitions between bands has a local peak of 16 at 3.2 eV. For light polarised across c, the ε₂ of the transitions between bands is already over 1 at 0.3 eV, the lowest energy that is looked at, so no onset is given. A clear window, in which it stays under 1 just above the plasmon, is looked for only where the plasmon lies under 5 eV.", "At 633 nm, depending on the polarisation, it reflects 44% across c and 38% along c, a contrast of 6 points.", "The absorption of a small sphere of it in water has no strong, clear peak between 0.5 and 5 eV, but rises to 44 μm² per μm³ by 5 eV. The sphere's plasmon needs ε₁ near −3.5 and a small ε₂.", "From 0.93 eV to 1.81 eV, ε₁ is negative for one polarisation and positive for another, and that is the widest of several such stretches. But to count as hyperbolic it has to be larger in size than ε₂ in both, and no such range is 0.05 eV wide. Within that stretch it comes nearest at 1.32 eV, where ε is 11 + 14i across c and −11 + 23i along c."]}, "run_times": {"this_property": ["r²SCAN single point with independent-particle optics (10 atoms, 300 k-points, 75-point k-mesh for the optics, 187 bands, k·p interpolation between the k-points): 2.6 min on 4 vCPUs (AMD EPYC)."]}}